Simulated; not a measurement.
{"formula": "K5AgI4", "space_group": "I4/mmm", "property": "relaxed structure and formation energy", "method": {"name": "r²SCAN+rVV10", "program": "our DFT code"}, "notes": ["A learned potential took the relaxation's first steps, and DFT finished it. No distortion of lower symmetry was looked for, except any that an order of spins or orbitals brings, so the crystal may be unstable against one.", "The values with spin–orbit coupling rest on a further run, with no atom moved. All the others leave it out. In our tests on six compounds, our DFT code and VASP differed by 0.01 eV per atom on average in the coupling's effect on the formation energy.", "The hull is built from a list of measured and predicted phases of these elements, in the same method. Most of those were relaxed by a learned potential and then loosely by DFT, which in a few left the potential's cell as it was.", "In our tests the cohesive energies of 22 transition metals missed by 0.4 eV per atom on average, and a compound carries its elements' errors in proportion.", "A label such as K1 counts that element's sites, in the structure's order.", "The formation energy is relative to bcc K, fcc Ag and solid I₂.", "Our list of phases has no other structure of this formula, so none was compared.", "r²SCAN+rVV10 puts Cu's and Ag's filled d levels too high, so such a compound's gap is typically 1 to 2 eV too narrow, and can close."], "values": {"formation_energy_eV_per_atom": -1.29, "energy_above_hull_meV_per_atom": 65, "cohesive_energy_eV_per_atom": 2.65, "band_gap_eV": 1.94, "gap_is_direct": false, "least_direct_gap_eV": 2.2, "density_g_per_cm3": 3.17, "volume_Å3_per_atom": 42.54, "magnetic_order": "none", "formation_energy_with_spin_orbit_eV_per_atom": -1.277, "band_gap_with_spin_orbit_eV": 1.94, "least_direct_gap_with_spin_orbit_eV": 2.2, "dimensions_of_bonding": 3, "is_polar": false, "nearest_neighbours_Å": {"K–Ag": 3.46, "K–I": 3.48}, "neighbours": {"K1": "2 I at 3.48 Å and 4 Ag at 3.49 Å", "K2": "6 I (4 at 3.49 and 2 at 3.50 Å) [KI₆ octahedron]", "K3": "1 Ag at 3.46 Å and 5 I (4 at 3.49 and 1 at 3.51 Å)", "Ag": "6 K (2 at 3.46 and 4 at 3.49 Å) [octahedron]", "I1": "6 K (1 at 3.48, 4 at 3.49 and 1 at 3.50 Å)", "I2": "6 K (4 at 3.49, 1 at 3.50 and 1 at 3.51 Å)"}, "lowest_mixture_of_other_formulas": [{"formula": "KI", "space_group": "Fm-3m", "share_of_atoms": 0.8, "formation_energy_eV_per_atom": -1.693, "structure_is_from": "the Materials Project"}, {"formula": "Ag", "share_of_atoms": 0.1}, {"formula": "K", "share_of_atoms": 0.1}], "energy_above_that_mixture_meV_per_atom": 65}, "structure": {"cell": {"a": 4.937, "c": 34.913}, "sites": [["K", "2a", 0, 0, 0], ["K", "4e", 0, 0, 0.2], ["K", "4e", 0, 0, 0.401], ["Ag", "2b", 0, 0, 0.5], ["I", "4e", 0, 0, 0.0998], ["I", "4e", 0, 0, 0.3004]], "relaxed_in": "r²SCAN+rVV10", "before_relaxation": {"source": "a calculated one from the Alexandria database", "space_group": "I4/mmm", "cell": {"a": 5.051, "c": 35.773}, "sites": [["K", "2a", 0, 0, 0], ["K", "4e", 0, 0, 0.2], ["K", "4e", 0, 0, 0.4004], ["Ag", "2b", 0, 0, 0.5], ["I", "4e", 0, 0, 0.0997], ["I", "4e", 0, 0, 0.3002]]}}, "notes_on_the_results": {"notes": ["The relaxed crystal is itself among the listed phases, one from Alexandria.", "No moments survive from a start with parallel spins.", "The band gap is indirect, from the zone-boundary point k = (0.5, 0.5, 0.5) to the zone-boundary point k = (0.5, 0, 0.5). The least direct gap lies at the zone-boundary point k = (0.5, 0, 0.5). Here k is in the reciprocal axes of the conventional cell."], "on_the_method": {"known_error": "On compounds with a large volume per atom in our tests, it missed measured formation enthalpies by 0.06 eV per atom and volumes by 1.7% on average. Its competing phases and elements may have used any of our builds. Put on one zero, their energies agreed within 0.13 meV per atom in nine of ten, but about one magnetic run in fifty ended in another state."}}, "run_times": {"relaxation_and_ground_state": ["The learned potential PET-MAD, first guess at the structure, which DFT may not use (10 atoms): 17 s on 4 vCPUs (AMD EPYC).", "Our DFT code, r²SCAN+rVV10 single point, 2 runs (10 atoms, 25 k-points): 9 s and 14 s (spin-polarised) on 4 vCPUs (Intel Xeon).", "Our DFT code, r²SCAN+rVV10 relaxation (10 atoms, 25 k-points, 5 steps): 22 s on 4 vCPUs (Intel Xeon).", "Our DFT code, r²SCAN+rVV10 relaxation (10 atoms, 128 k-points, 2 steps): 7 s on 16 vCPUs (Intel Xeon).", "Our DFT code, r²SCAN+rVV10 single point with band energies, 2 runs (10 atoms, 25 k-points): 16 s (bands at 21 k-points) and 23 s (bands at 31 k-points) on 4 vCPUs (Intel Xeon).", "Our DFT code, r²SCAN+rVV10+SOC single point with band energies (10 atoms, 25 k-points, bands at 9 k-points): 12 s on 16 vCPUs (Intel Xeon).", "Together these used 12 vCPU-minutes."]}}